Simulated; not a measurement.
{"formula": "MgGeSb2", "space_group": "I-42d", "property": "point defect", "of": {"defect": "Al on Mg's site"}, "method": {"name": "r²SCAN+rVV10 supercell at one k-point, searched from several starting structures in PBEsol, corrected for its size, and set against HSE06's band edges", "program": "VASP 6.6.1, with our DFT code for the band edges and the permittivity, and pydefect 0.10.1 for the correction"}, "notes": ["Charges from +1 to −1 were calculated, in a supercell of 48 atoms whose images lie 11.8 Å apart. There, at one mean-value k-point, away from Γ, VASP relaxed twelve defect structures with PBEsol, and then, with r²SCAN+rVV10, the best at each charge that the defect held. A relaxation stops, often at its first step in the second functional, once it is predicted to gain under 4 meV more in the first or 8 meV in the second, and that gain is counted. One that runs out of steps may have up to 50 meV left. The size correction (after Kumagai and Oba) uses a static permittivity of 14.1 to 14.9 by axis.", "Only the nearest neighbours are listed, so longer bonds may be left out.", "The remaining notes are on the crystal's structure and ground state.", "Without spin–orbit coupling, a narrow gap in r²SCAN+rVV10 of a compound of Sb, Te, Hg or Tl can be too wide as well as too narrow.", "With spin–orbit coupling a gap in r²SCAN+rVV10 is usually too narrow, so it needn't be nearer the real one than the gap without."], "caution": "Some of these results are doubtful; see the notes after them.", "values": {"stable_charges": null, "transition_levels": null, "formation_energy_with_fermi_level_at_valence_band_top_eV": null, "formation_energy_with_fermi_level_in_mid_gap_eV": null}, "structure": {"cell": {"a": 6.41, "c": 12.089}, "sites": [["Mg", "4a", 0, 0, 0], ["Ge", "4b", 0, 0, 0.5], ["Sb", "8d", 0.2717, 0.25, 0.125]], "relaxed_in": "r²SCAN+rVV10", "starting_structure": "a calculated one from the Alexandria database"}, "ground_state": {"method": "r²SCAN+rVV10", "program": "our DFT code", "energy_above_hull_meV_per_atom": 94, "magnetic_order": "none"}, "notes_on_the_results": {"notes": ["The band edges are HSE06's, by our DFT code, 1.0 eV apart. Aligned by the mean electrostatic potential, HSE06's valence-band top lies 0.16 eV below r²SCAN+rVV10's, and its conduction-band bottom 0.10 eV above r²SCAN+rVV10's, whose gap is 0.73 eV with the supercell's settings. These values leave out spin–orbit coupling, which narrows the ground state's gap by 0.16 eV. Unless it is said below, a deep level stays put while those edges move, so its depth changes by that edge's shift.", "The defect's levels aren't settled, since at a charge of −1 the whole cell rearranged. Started from the same rearrangement, the perfect supercell gains nothing that matters in PBEsol, so the rearrangement is the defect's own, and reaches too far for this cell.", "The study goes on without counting those runs of the defect, so none of the numbers below is settled. As the Fermi level rises through the gap, the defect's charge goes from +1 to 0. (+1/0) isn't settled: at a charge of 0, the search for a trapped electron found only one that has at most a quarter of its orbital on any one atom, and whose depth this method can't give. It isn't known whether the defect can turn negative.", "At a charge of +1, it has 4 Sb at 2.72 Å, where Mg had 4 Sb at 2.81 Å.", "Formation energy, not settled: 0.33 eV with the Fermi level in mid-gap (−0.16 eV at the valence-band top and 0.82 eV or less at the conduction-band bottom), under the conditions of growth that favour the defect most, with chemical potentials, counted from the elements at 0 K, of −0.48 eV for Al and −0.82 eV for Mg, in equilibrium with elemental Sb, solid Mg₃Sb₂ from the Materials Project and solid AlSb from the Materials Project. Where the energy is below zero, the defect would form until it had moved the Fermi level. These energies put the crystal 94 meV per atom above its competing phases of other formulas, so it is taken as level with them, which narrows the chemical potentials' range or fixes them.", "At a charge of −1 at least one starting structure didn't settle, or rearranged the whole cell, and is left out.", "These further numbers aren't settled. Another state at a charge of −1 isn't counted, since the whole cell rearranged. If it is counted, then by r²SCAN+rVV10's own states, at +1, 0 and −1, (+1/0) lies 0.06 eV inside the conduction band, and the uncounted state at a charge of −1 misses being stable by 0.05 eV. A carrier in a wide orbital is counted from its band edge there, and moves with it from r²SCAN to HSE06. The energy of an electron in a wide orbital depends on the cell. At its one k-point, the perfect crystal's lowest empty level lies 0.39 eV above the conduction-band bottom. At a charge of 0 the search for a trapped electron found one that is bound by 0.08 eV, but only 12% of it lies on its leading atom. The distortion that traps the electron costs 0.14 eV, so that its light would peak at 0.77 eV."], "on_the_method": {"known_error": "Twenty donors' levels were 0.15 eV from measured ones on average, but the seven deeper than 0.1 eV were 0.4 off and the worst 1.4; formation energies were 0.5 eV off for Schottky and Frenkel pairs, nearly all in halides, and a like calculation of neutral oxygen vacancies was 0.8 eV off."}}, "run_times": {"this_property": ["Our DFT code, r²SCAN single point, 2 runs (8 atoms): 8 s (36 k-points) and 11 s (147 k-points) on 4 vCPUs (AMD EPYC).", "Our DFT code, r²SCAN single point with band energies, 2 runs (8 atoms, 5×5×5 k-mesh): 9 s (bands at 7 k-points) and 21 s (bands at 61 k-points) on 4 vCPUs (AMD EPYC).", "Our DFT code, HSE06 single point with band energies (8 atoms, 75 k-points, bands at 3 k-points): 64 s on 16 vCPUs (AMD EPYC).", "Our DFT code, r²SCAN single point with band energies (8 atoms, 75 k-points, bands at 4 k-points): 7 s on 4 vCPUs (AMD EPYC).", "Our DFT code, r²SCAN DFPT Γ-point phonons, permittivity and Born charges with their ground state (8 atoms, 147 k-points, further k-points of its own for the field's response): 59 s on 16 vCPUs (AMD EPYC).", "pydefect, finite-size charge corrections, 18 runs: 2 to 3 s each on 4 vCPUs (AMD EPYC), summing to 45 s.", "Its runs, timed or not, include those on the perfect crystal, and any on an element, but not those behind its hull of competing phases."]}}